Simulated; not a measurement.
{"formula": "Ca4PdN2", "space_group": "Cmcm", "property": "point defect", "of": {"defect": "Pd vacancy"}, "method": {"name": "r²SCAN supercell at one k-point, searched from several starting structures in PBEsol, corrected for its size, and set against HSE06's band edges", "program": "VASP 6.6.1, with our DFT code for the band edges and the permittivity, and pydefect 0.10.1 for the correction"}, "notes": ["Charges from +2 to −2 were calculated, in a supercell of 70 atoms whose images lie 11.0 Å apart. There, at one mean-value k-point, away from Γ, VASP relaxed ten defect structures with PBEsol, and then, with r²SCAN, the best at each charge that the defect held. A relaxation stops, often at its first step in the second functional, once it is predicted to gain under 4 meV more in the first or 8 meV in the second, and that gain is counted. One that runs out of steps may have up to 50 meV left. The size correction (after Kumagai and Oba) uses a static permittivity of 20 to 34 by axis.", "This method has missed carriers that trap themselves on low-spin Co in its oxides, so it may miss one on Pd here, and a level near a band edge may in truth be deeper."], "caution": "Some of these results are doubtful; see the notes after them.", "structure": {"cell": {"a": 3.675, "b": 12.082, "c": 12.311}, "sites": [["Ca", "4a", 0, 0, 0], ["Ca", "4c", 0, 0.4398, 0.25], ["Ca", "8f", 0, 0.2617, 0.5999], ["Pd", "4c", 0, 0.1223, 0.25], ["N", "8f", 0, 0.3637, 0.0697]], "relaxed_in": "r²SCAN", "starting_structure": "a calculated one from the Alexandria database"}, "values": {"host_band_gap_eV": 0.76, "stable_charges": null, "transition_levels": [{"charges": "+2/+1", "above_valence_band_eV": null, "below_conduction_band_eV": null}], "formation_energy_with_fermi_level_at_valence_band_top_eV": {"+2": -0.57, "+1": null}, "formation_energy_with_fermi_level_in_mid_gap_eV": null, "growth_for_these_energies": {"favours_the_defect": "most", "chemical_potentials_from_elements_at_0_K_eV": {"Pd": -0.76}, "in_equilibrium_with": ["the phases into which the crystal would decompose, in its place", "solid Ca₂N from the Materials Project", "solid Ca₃N₂ from the Materials Project", "solid CaPd₂ from the Materials Project"]}}, "ground_state": {"method": "r²SCAN", "program": "our DFT code", "energy_above_hull_meV_per_atom": 66, "magnetic_order": "none"}, "notes_on_the_results": {"notes": ["Aligned by the mean electrostatic potential, HSE06's valence-band top lies 0.01 eV below r²SCAN's, and its conduction-band bottom 0.02 eV above r²SCAN's, whose gap is 0.73 eV with the supercell's settings. Unless it is said below, a deep level stays put while those edges move, so its depth changes by that edge's shift.", "The level (+2/+1) isn't settled: at a charge of +1, its electron might trap itself in so polar a crystal, and no distortion that would trap it was calculated. At a charge of 0 the electron has a wide orbital made of the band's own states, so that electron's energy is counted from the conduction-band bottom, and moves with it from r²SCAN to HSE06.", "At a charge of 0, its 8 nearest Ca (at first 2.87 to 3.41 Å away) move by under 0.05 Å on average. At a charge of +2, its 8 nearest Ca (at first 2.87 to 3.41 Å away) move about 0.1 Å outwards.", "These energies put the crystal 66 meV per atom above its competing phases of other formulas, so it is taken as level with them, which narrows the chemical potentials' range or fixes them.", "These further numbers aren't settled. A state at a charge of +1 isn't counted, since a carrier might trap itself more deeply. If it is counted, then by r²SCAN's own states, at +2, +1 and 0, (+2/+1) lies 0.02 eV above the valence-band top. The formation energy in mid-gap is then −0.16 eV, under the conditions of growth that favour the defect most.", "A separate search, for the crystal's doping limits, found this defect lower, with a formation energy at the valence-band top of −0.55 eV at a charge of +1. So which charges are stable isn't settled, nor is any level or energy that this undercuts. Whether a charge more negative than +1 is stable isn't known, since that turns on an energy that this method can't give.", "These numbers aren't settled, and are only for information. The charges that came out stable are +2 and 0. With the Fermi level at the valence-band top, the formation energy came out at 0.14 eV or less at a charge of +1 and 0.22 eV at 0. A bound isn't a run's energy, but that of the next charge with a weakly bound carrier added. Counted from the valence-band top, the runs put the level (+2/0) at 0.39 eV. In mid-gap the formation energy came out at 0.20 eV.", "N₂ is taken as no richer than at 1000 K and 1 bar, and all else is at 0 K. With the Fermi level less than 0.28 eV above the valence-band top its energy is below zero, so it would form until it had pushed the Fermi level back. No growth is in equilibrium with so unstable a crystal. Its own atoms' chemical potentials are on average 0.07 eV higher than those that are used, and one element's may be many times that, which would shift the formation energies, but not the levels.", "The remaining notes are on the crystal's structure and ground state.", "At its size, the gap in r²SCAN is typically 20 to 40% too narrow, by our tests, and can be under half the real one."], "on_the_method": {"known_error": "This sort of defect wasn't checked systematically, but donors' levels deeper than 0.1 eV were 0.4 eV from measured ones on average, and anion vacancies' 0.6 eV; formation energies were 0.5 eV off for Schottky and Frenkel pairs, nearly all in halides, and a like calculation of neutral oxygen vacancies was 0.8 eV off."}}, "run_times": {"this_property": ["Our DFT code, r²SCAN single point (14 atoms, 40 k-points): 12 s on 4 vCPUs (Intel Xeon).", "Our DFT code, HSE06 single point with band energies (14 atoms, 96 k-points, bands at 3 k-points): 3.8 min on 16 vCPUs (AMD EPYC).", "Our DFT code, HSE06 single point (14 atoms, 96 k-points): 2.5 min on 16 vCPUs (Intel Xeon).", "Our DFT code, r²SCAN single point with band energies (14 atoms, 96 k-points, bands at 4 k-points): 19 s on 4 vCPUs (Intel Xeon).", "Our DFT code, r²SCAN DFPT Γ-point phonons, permittivity and Born charges with their ground state (14 atoms, 80 k-points, 270-point k-mesh for the density and further k-points of its own for the field's response): 3.0 min on 16 vCPUs (Intel Xeon).", "pydefect, finite-size charge corrections, 10 runs: 2 to 3 s each on 4 vCPUs (AMD EPYC), summing to 23 s.", "Its runs, timed or not, include those on the perfect crystal, and any on an element, but not those behind its hull of competing phases."]}}